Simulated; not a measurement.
{"formula": "Mg2Ag5Au", "space_group": "Pbam", "property": "Bader charges", "method": {"name": "r²SCAN, with Bader's analysis of the density", "program": "our DFT code", "known_error": "In our tests on over 100 crystals, our DFT code's and VASP's mean charges of an element differed by 0.01 e in the median, and by about 0.3 e at most, in perchlorates, where our DFT code's match a calculation with all the electrons."}, "notes": ["A Bader charge is not an oxidation state: in a salt it's usually smaller, and in an alloy it also counts how the atoms share the space.", "Our own script averages the atoms' charges, and gives any maximum of the density on a bond between two like atoms of a non-metal or metalloid to those atoms.", "Electrons between the atoms, as in an electride, count as an atom's unless the density has a maximum there.", "The values leave out spin–orbit coupling."], "structure": {"cell": {"a": 5.833, "b": 11.682, "c": 4.091}, "sites": [["Mg", "4g", 0.2331, 0.3798, 0], ["Ag", "2b", 0, 0, 0.5], ["Ag", "4g", 0.2345, 0.1288, 0], ["Ag", "4h", 0.0152, 0.7498, 0.5], ["Au", "2d", 0, 0.5, 0.5]], "relaxed_in": "r²SCAN", "starting_structure": "a calculated one from the Alexandria database"}, "values": {"mean_charges_e": {"Mg": 1.58, "Ag": -0.42, "Au": -1.07}, "mean_basin_volumes_Å3": {"Mg": 6.1, "Ag": 20.5, "Au": 24.9}}, "ground_state": {"method": "r²SCAN", "program": "our DFT code", "energy_above_hull_meV_per_atom": 25, "magnetic_order": "none"}, "run_times": {"this_property": ["Our DFT code, r²SCAN single point with Bader charges (16 atoms, 324 k-points): 23 s on 16 vCPUs (Intel Xeon)."]}}